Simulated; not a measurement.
{"formula": "V3Ir", "space_group": "Pm-3n", "property": "the elastic constants, and the bulk, shear and Young's moduli, in HSE06+D3", "method": {"name": "small strains in HSE06, starting from the crystal as relaxed in HSE06+D3", "program": "dft", "run_in": "HSE06+D3", "as_run": ["The DFT code strained the relaxed crystal in HSE06+D3. Its stresses are corrected for a coarse k-mesh by runs of r²SCAN+rVV10. r²SCAN has next to no gap there, so that correction is rough."], "in_general": "The crystal is relaxed in HSE06, with D3 dispersion if its ground state is in HSE06+D3 or has layers, chains or molecules, and strained slightly along each independent direction, in its magnetic order. Each cell's atoms are relaxed on a coarse k-mesh, and r²SCAN's change of stress on a fine one corrects for that, except in magnetic, correlated or nearly gapless insulators. The moduli are Hill's means at 0 K. The DFT code relaxes the crystal and each strained cell's atoms, and gives the stresses. Our own scripts combine them and fit the constants."}, "caution": "Some of these results are doubtful; see the notes after them.", "structure": {"cell": {"a": 4.663}, "sites": [["V", "6c", 0.25, 0, 0.5], ["Ir", "2a", 0, 0, 0]], "relaxed_in": "HSE06+D3", "starting_structure": "a measured one from the Crystallography Open Database"}, "values": {"bulk_modulus_in_HSE06+D3_in_GPa": 303, "shear_modulus_in_HSE06+D3_in_GPa": 170, "Young's_modulus_in_HSE06+D3_in_GPa": 430}, "notes_on_the_results": {"notes": ["The DFT code strained the relaxed crystal in HSE06+D3. Its stresses are corrected for a coarse k-mesh by runs of r²SCAN+rVV10. r²SCAN has next to no gap there, so that correction is rough.", "Elastic constants in GPa (atoms relaxed under strains of about 2%): C₁₁ = 610, C₁₂ = 150, C₄₄ = 139.", "A polycrystal, by Hill's mean: bulk modulus 303 GPa, shear modulus 170 GPa, Young's modulus 430 GPa, Poisson's ratio 0.26.", "With 256 k-points on the coarse mesh in place of 108, the bulk and shear moduli are 303 and 171 GPa, and single strains' stiffnesses move by up to 1%.", "Held at the hybrid's lattice and not its own, and with its atoms relaxed, r²SCAN+rVV10 gives a bulk modulus of 325 GPa and a shear modulus of 154 GPa."], "on_the_method": {"caveats": ["With 256 k-points on the coarse mesh in place of 108, the bulk and shear moduli are 303 and 171 GPa, and single strains' stiffnesses move by up to 1%."]}}, "run_times": {"this_calculation": ["r²SCAN+rVV10 relaxation in a fixed cell for the elastic constants, 3 runs (8 atoms, 15×15×15 k-mesh): from 12 s (1 step) to 1.8 min (3 steps) on 16 vCPUs, summing to 3.0 min.", "HSE06+D3 relaxation in a fixed cell for the elastic constants, 2 runs (8 atoms, 108 k-points): 73 s (4 steps) and 2.7 min (5 steps) on 16 vCPUs (AMD EPYC).", "r²SCAN+rVV10 single point for the elastic constants, 4 runs (8 atoms): from 6 s (108 k-points) to 11 s (256 k-points) on 4 vCPUs, summing to 34 s.", "r²SCAN+rVV10 single point for the elastic constants, 2 runs (8 atoms, 15×15×15 k-mesh): 14 to 15 s each on 16 vCPUs (AMD EPYC).", "HSE06+D3 single point for the elastic constants, 2 runs (8 atoms, 256 k-points): 61 to 62 s each on 16 vCPUs (AMD EPYC).", "Together these used 2.6 vCPU-hours."]}}